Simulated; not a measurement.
{"formula": "Sr2MnO3Cl", "space_group": "P4/nmm", "property": "surface energy and work function", "of": {"face": "(0 0 1)", "termination": "Cl, with Sr at 1.21 Å beneath it as cut"}, "method": {"name": "r²SCAN on a slab", "program": "dft", "known_error": "In our r²SCAN tests on four faces of Fe and Ni, work functions were 0.25 to 1.0 eV too low, and Fe's mean surface energy matched measurement; other magnets' are untested."}, "notes": ["The slab was started in the crystal's magnetic order, and no other was tried at the face.", "The surface stress is rough: in our test on one face of a metal, it went from 0.8 to 1.9 N/m with the mesh and the thickness.", "The moments are sizes, for each element's outermost atoms, however deep those lie. Each is within a sphere whose radius is about 0.4 of its atom's shortest bond, so a change in that bond at the face changes the value by that alone.", "The cut breaks 13.3 Sr–Cl (3.46 Å) bonds per nm², for the two new faces together.", "The slab's atoms weren't shaken in DFT, so any distortion that orders the orbitals at the face may have been missed. In our tests with a U on six faces whose ions have a choice of orbitals, shaking lowered two surface energies, by 12 and 23%.", "The slab is bare and stoichiometric. A learned potential (PET-OMat) chose its cut and starting positions, from which r²SCAN relaxed it. A reconstruction may have been missed, and no other thickness was tried.", "The remaining notes are on the crystal's structure and ground state.", "Without a U, r²SCAN can turn an insulating oxide or halide with moments into a metal.", "r²SCAN can give a metal moments that are too large, or that the real one lacks, and can choose the wrong order."], "caution": "Some of these results are doubtful; see the notes after them.", "structure": {"origin_choice": 2, "cell": {"a": 3.872, "c": 14.663}, "sites": [["Sr", "2c", 0.25, 0.25, 0.0922], ["Sr", "2c", 0.25, 0.25, 0.3409], ["Mn", "2c", 0.25, 0.25, 0.7908], ["O", "2c", 0.25, 0.25, 0.9252], ["O", "4f", 0.75, 0.25, 0.2284], ["Cl", "2c", 0.25, 0.25, 0.5769]], "relaxed_in": "r²SCAN", "starting_structure": "a measured one from the Crystallography Open Database", "slab": {"atoms": 14, "thickness_A": 14.7, "surface_cell": {"a": 3.87, "b": 3.87, "gamma": 90.0}}}, "values": {"surface_energy_J_per_m2": 0.1, "work_function_eV": 4.78, "tensile_surface_stress_averaged_over_directions_N_per_m": 0.7, "outer_atoms_move_out_from_slab_middle_A": {"Cl": 0.04}, "moment_within_spheres_of_topmost_atoms_μB": {"Mn": 3.26}, "their_moment_within_spheres_in_the_crystal_μB": {"Mn": 3.26}}, "ground_state": {"method": "r²SCAN", "program": "dft", "energy_above_hull_meV_per_atom": 8, "magnetic_order": "ferromagnetic", "kind_of_order_is_decided_in_this_method": false}, "notes_on_the_results": {"notes": ["The surface energy is so low that long-range dispersion forces, which r²SCAN lacks, may add much to it.", "The atoms of so soft a crystal can stay where the learned potential left them, with forces under the limit, so the outer atoms' moves are unsure.", "In r²SCAN+U (U = 1.7 eV on Mn) the crystal is a metal. Here it's relaxed and cut without the U, which our slabs keep only for closed shells, or for magnets with a clear gap. The slab's d or f electrons may still have settled in other orbitals than the crystal's, which isn't checked directly.", "The remaining notes are on the crystal's structure and ground state.", "The magnetic order is undecided, since the lowest states are too close to rank with confidence.", "The Mn ions lie on a symmetry axis and, by a rough count from the net moment, may have their d level partly filled, and no run started from a Jahn–Teller distortion that alternates from ion to ion. So r²SCAN could have missed a gap that needs such a distortion, or an order of the orbitals or charges."]}, "run_times": {"this_property": ["The learned potential PET-OMat, first guess at the structure, which DFT may not use (14 atoms): 9 s on 4 vCPUs (Intel Xeon).", "The learned potential PET-OMat, screening and relaxations of candidate slabs, 2 runs: 2.2 min (at most 163 atoms, 1 face) and 3.4 min (at most 96 atoms, 14 faces) on 16 vCPUs (Intel Xeon).", "r²SCAN relaxation in a fixed cell (14 atoms, 100 k-points, spin-polarised, cell with vacuum, 3 steps): 13 s on 16 vCPUs (Intel Xeon).", "r²SCAN single point, 2 runs (14 atoms, spin-polarised): 25 s (980 k-points) and 27 s (196 k-points, cell with vacuum) on 16 vCPUs (Intel Xeon).", "Together these used 1.8 vCPU-hours."]}}